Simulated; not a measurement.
{"material": "amorphous Ge₂₀Se₇₃S₇", "family": "infrared chalcogenide glasses", "design": {"base": "Se", "second": "Ge", "second_percent": 20, "third": "S", "third_percent": 7, "fourth": null, "fourth_percent": 0}, "nominal_atomic_percent": {"Ge": 20.0, "S": 7.0, "Se": 73.0}, "method": "One cell of this glass, which learned potentials quenched from the melt and DFT then relaxed. One cell's values scatter about the glass's. The melts were cooled under a load, which was chosen to bring six trial glasses near their measured densities. So fast a quench leaves more disorder than a real glass has, and the composition may really crystallise or unmix. VASP then calculated the cells in r²SCAN+rVV10 at one k-point, without spin. A cell counts as relaxed if no force is over 0.15 eV/Å. A learned potential proposes how the ions follow a strain or a field, and directions in which it slides are pinned. That can leave one cell's modulus a fifth too high. The moduli are Voigt's averages, an upper bound. Neighbours are counted within 0.4 Å of the sum of their covalent radii but not across four-membered rings, and their means are over the atoms. The mean bond length averages each kind of bond's median. The formation energy is from the elements' crystals and molecules, whose runs had their own cutoff and k-meshes, with no correction. The electrons' responses are plain r²SCAN's. The spectrum is of independent electrons on a finer mesh, with the empty bands raised by HSE06's shift. Tauc's line is fitted where α is 100,000 to 400,000 per cm. The index is at 1550 nm, from that spectrum alone. The index leaves out the defects' absorption, below the Tauc gap or under 0.25 eV in r²SCAN. A nearly gapless cell's index can be a fifth from the others'.", "check_against_measurements": {"summary": "Against measurements on chalcogenide films and glasses, this method's mean error, and its root-mean-square error in a change, were: density 3% low and 4% (32 cases, and 1 with no value); Young's modulus 14% low and 20% (32 cases); index 7% high and 11% (18 cases); dielectric constant κ 4% high and 24% (8 cases, and 2 with no value); Tauc gap 22% low and 29% (27 cases). Over amorphous materials of all sorts, they were 1% high and 2% for 50 bond lengths, and 1% high and 13% for 53 coordination numbers. Between like materials the Tauc gap did no better than predicting no change. There were too few cases to judge dielectric constant κ. No formation energy or thermal conductivity was compared.", "properties": {"density": {"bar": "met", "least_change_taken_as_resolved": "10%"}, "Young's modulus": {"bar": "missed, with an error in a change of 20%, against a bar of 13% and 44% for predicting no change", "least_change_taken_as_resolved": "22%"}, "refractive index": {"bar": "missed, with an error in a change of 11%, against a bar of 3.5% and 22% for predicting no change", "least_change_taken_as_resolved": "13%"}, "mean bond length": {"bar": "missed, with an error in a change of 2.7% among films, against a bar of 2% and 22% for predicting no change", "least_change_taken_as_resolved": "4%"}, "mean coordination number": {"bar": "missed, with an error in a change of 13% (15% among films), against a bar of 10% and 69% for predicting no change", "least_change_taken_as_resolved": "17%"}}, "failed": {"Tauc gap, between like materials": "an error in a change of 29%, against a bar of 9% and 24% for predicting no change"}}, "atoms_in_the_cell": {"Ge": 20, "S": 7, "Se": 73}, "density_g_per_cm3": 3.938, "youngs_modulus_gpa": 12.919, "mean_coordination": 2.4, "mean_bond_length_angstrom": 2.355, "formation_energy_ev_per_atom": -0.109, "bulk_modulus_gpa": 8.8, "shear_modulus_gpa": 5.146, "failures": [], "structure_from_the_learned_potential": {"cubic_cell_side_angstrom": 14.549, "positions_angstrom": {"Ge": [[1.558, 13.155, 5.472], [13.479, 10.215, 0.962], [2.707, 8.685, 10.88], [11.29, 3.024, 12.051], [5.728, 14.1, 12.986], [11.237, 10.548, 3.494], [6.993, 14.157, 1.698], [1.405, 11.207, 13.006], [12.316, 1.943, 8.98], [4.11, 4.258, 0.992], [7.04, 2.939, 7.064], [9.186, 1.1, 14.094], [6.828, 10.723, 1.817], [0.898, 1.424, 7.514], [4.068, 11.853, 10.8], [12.53, 1.53, 0.424], [4.552, 12.798, 3.859], [2.35, 5.719, 12.759], [12.462, 2.728, 5.415], [6.272, 5.623, 3.284]], "S": [[9.598, 7.406, 8.364], [11.113, 2.473, 7.182], [7.923, 12.347, 0.768], [8.538, 1.178, 1.677], [11.133, 9.681, 10.477], [13.902, 13.272, 5.013], [12.981, 11.886, 6.204]], "Se": [[8.056, 12.284, 7.736], [12.142, 11.936, 1.825], [0.181, 6.74, 13.106], [0.732, 6.593, 3.253], [8.621, 7.116, 12.475], [2.356, 10.912, 5.703], [7.814, 1.305, 8.614], [11.142, 8.996, 8.367], [1.937, 3.316, 8.629], [8.259, 3.06, 5.008], [9.098, 14.343, 7.337], [6.241, 3.369, 0.459], [1.716, 8.102, 1.758], [0.76, 14.503, 13.799], [7.218, 5.42, 1.092], [5.051, 7.931, 5.94], [4.112, 2.532, 8.715], [11.17, 14.385, 14.037], [13.339, 2.928, 13.258], [6.506, 8.808, 0.448], [4.521, 11.225, 2.103], [1.706, 12.257, 10.883], [11.409, 2.87, 2.043], [6.524, 14.097, 3.998], [2.492, 3.334, 12.644], [7.85, 10.132, 3.924], [10.37, 8.643, 2.363], [7.798, 4.187, 10.422], [4.787, 2.658, 6.423], [4.515, 11.771, 6.0], [5.285, 11.77, 12.856], [5.053, 0.379, 0.548], [2.513, 14.28, 7.34], [7.376, 5.013, 8.2], [4.269, 4.32, 3.374], [0.934, 10.248, 2.239], [14.381, 0.479, 1.402], [12.871, 9.94, 5.156], [11.463, 4.854, 10.564], [14.113, 7.025, 10.883], [7.667, 8.327, 8.887], [12.409, 8.079, 1.284], [14.27, 6.069, 7.574], [13.824, 0.199, 8.698], [2.597, 14.101, 3.55], [3.825, 6.381, 14.517], [11.422, 1.302, 3.796], [10.668, 11.831, 10.368], [9.502, 3.4, 13.535], [4.36, 0.594, 11.344], [0.255, 2.327, 5.422], [12.246, 4.943, 4.551], [2.213, 6.451, 5.064], [13.683, 10.592, 13.17], [12.177, 6.201, 6.533], [4.35, 9.823, 9.6], [9.418, 11.843, 4.296], [5.103, 13.659, 9.669], [3.264, 6.394, 10.678], [2.173, 12.821, 0.021], [2.925, 9.37, 13.166], [7.98, 0.031, 12.372], [8.36, 12.098, 10.06], [13.47, 3.854, 9.813], [7.55, 9.105, 12.855], [0.471, 9.085, 10.162], [2.244, 2.949, 0.4], [1.156, 7.726, 6.729], [5.618, 7.897, 3.649], [7.943, 5.374, 4.955], [6.758, 9.287, 6.966], [10.86, 1.158, 10.645], [6.753, 5.707, 11.777]]}}, "structure_relaxed_by_dft": {"cubic_cell_side_angstrom": 14.64, "positions_angstrom": {"Ge": [[1.608, 13.328, 5.219], [13.587, 10.029, 0.85], [2.818, 8.963, 10.878], [11.436, 3.035, 12.181], [5.94, 14.252, 13.1], [11.463, 10.515, 3.504], [7.163, 14.18, 1.723], [1.275, 11.255, 13.172], [12.479, 2.01, 9.036], [4.268, 4.373, 0.95], [7.088, 2.885, 7.351], [9.409, 1.028, 14.204], [7.005, 10.733, 1.918], [0.843, 1.513, 7.247], [3.962, 12.204, 10.972], [12.738, 1.636, 0.525], [4.706, 12.876, 3.831], [2.778, 5.959, 12.714], [12.382, 2.839, 5.437], [6.156, 5.719, 3.466]], "S": [[9.318, 7.275, 8.432], [11.172, 2.602, 7.306], [8.08, 12.343, 0.822], [8.712, 1.123, 1.684], [10.897, 9.649, 10.367], [14.062, 13.447, 4.683], [13.143, 12.154, 5.973]], "Se": [[7.821, 12.525, 7.646], [12.365, 11.82, 1.748], [0.546, 6.779, 13.104], [0.569, 6.478, 3.368], [7.887, 7.079, 12.216], [2.332, 11.07, 5.48], [8.152, 1.365, 8.843], [10.844, 8.873, 8.289], [1.886, 3.478, 8.187], [8.262, 3.319, 5.305], [9.119, 14.468, 7.354], [6.365, 3.23, 0.887], [1.639, 7.642, 1.657], [1.107, 0.012, 14.251], [7.431, 5.253, 1.496], [4.948, 8.127, 5.896], [3.899, 2.494, 8.777], [11.476, 14.517, 14.186], [13.421, 3.169, 13.499], [7.099, 8.666, 0.761], [4.695, 11.26, 2.107], [1.63, 12.66, 11.274], [11.501, 2.922, 2.117], [6.706, 14.129, 4.032], [2.862, 3.575, 12.524], [8.017, 10.175, 4.046], [10.559, 8.587, 2.457], [7.855, 4.049, 10.694], [4.943, 2.165, 6.663], [4.479, 11.886, 5.981], [5.205, 11.999, 12.991], [5.205, 0.326, 0.601], [2.474, 14.448, 7.137], [7.024, 4.898, 8.595], [4.091, 4.527, 3.335], [1.105, 9.929, 1.908], [0.051, 0.819, 1.566], [13.169, 10.087, 5.148], [11.542, 4.828, 10.642], [14.57, 6.991, 10.846], [7.397, 8.268, 8.9], [12.56, 7.919, 1.37], [14.248, 6.232, 7.64], [13.957, 0.278, 8.539], [2.821, 14.259, 3.373], [4.377, 6.473, 14.444], [11.217, 1.422, 3.91], [10.436, 11.793, 10.205], [9.533, 3.315, 13.559], [4.688, 0.874, 11.524], [0.089, 2.516, 5.233], [12.165, 5.08, 4.61], [2.134, 6.475, 5.128], [13.706, 10.39, 13.138], [12.127, 6.311, 6.614], [4.291, 10.307, 9.588], [9.677, 11.821, 4.376], [5.024, 13.954, 9.789], [3.706, 6.792, 10.681], [1.697, 12.522, 0.499], [2.975, 9.568, 13.185], [8.268, 14.39, 12.578], [8.13, 12.104, 9.949], [13.609, 3.921, 9.909], [6.785, 8.915, 12.976], [0.563, 9.173, 10.163], [2.319, 3.274, 0.149], [1.066, 7.829, 6.716], [5.555, 8.058, 3.595], [7.514, 5.547, 5.408], [6.715, 9.348, 6.953], [11.259, 1.069, 10.829], [6.439, 5.086, 12.192]]}}, "run_times": ["melt and quench on a learned NEP in LAMMPS, and an anneal on PET-MAD-S 1.6, 6 runs (100 atoms): 1,062 to 1,109 s each on 4 vCPUs (AMD EPYC).", "r²SCAN+rVV10 relaxation in VASP, 6 runs (100 atoms): 671 to 1,289 s each on 16 vCPUs (AMD EPYC, Intel Xeon).", "r²SCAN response to a field in VASP, 4 runs (100 atoms): 1,741 to 2,707 s each on 16 vCPUs (AMD EPYC).", "r²SCAN+rVV10 force constants in VASP, 4 runs (100 atoms): 553 to 916 s each on 16 vCPUs (AMD EPYC, Intel Xeon).", "r²SCAN+rVV10 elastic constants in VASP, 6 runs (100 atoms): 921 to 1,697 s each on 16 vCPUs (AMD EPYC, Intel Xeon).", "HSE06 levels in VASP, 4 runs (100 atoms): 236 to 275 s each on 16 vCPUs (AMD EPYC, Intel Xeon).", "r²SCAN optical spectrum in VASP, 4 runs (100 atoms): 557 to 936 s each on 16 vCPUs (AMD EPYC)."]}